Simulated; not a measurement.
{"formula": "CuPO4", "space_group": "Pnma", "property": "spin–orbit splittings at the band edges", "method": {"name": "r²SCAN with spin–orbit coupling", "program": "dft", "known_error": "In our tests on 11 semiconductors with no atom heavier than tellurium, r²SCAN's split-off energies were typically 5% under the measured ones (in Carrier and Wei, arXiv:cond-mat/0403409), while its gaps are usually too narrow, and its spin splittings have had only one test against measurement (Sakano et al., arXiv:1205.3005)."}, "notes": ["The bands, and so the gap, were made self-consistent with spin–orbit coupling, with no atom moved.", "The crystal has an inversion, which with time reversal keeps every level twofold, so no band's spins are split."], "caution": "The crystal's structure or ground state is in some doubt; see the notes after the results.", "values": {"r²SCAN_gap_without_the_coupling_eV": 0.1, "r²SCAN_gap_with_the_coupling_eV": 0.1, "valence_top_at": "Γ", "conduction_bottom_at": "Γ", "valence_spin_splitting_meV": 0, "valence_spin_splitting_coefficient_α_eV_Å": 0, "conduction_spin_splitting_meV": 0, "conduction_spin_splitting_coefficient_α_eV_Å": 0}, "structure": {"cell": {"a": 9.815, "b": 5.933, "c": 5.326}, "sites": [["Cu", "4c", 0.1864, 0.25, 0.1256], ["P", "4c", 0.3853, 0.25, 0.5416], ["O", "4c", 0.0406, 0.25, 0.9194], ["O", "4c", 0.3591, 0.25, 0.258], ["O", "8d", 0.1811, 0.5527, 0.1849]], "relaxed_in": "r²SCAN", "starting_structure": "a calculated one from the Materials Project"}, "ground_state": {"method": "r²SCAN", "program": "dft", "energy_above_hull_meV_per_atom": 96, "magnetic_order": "none"}, "notes_on_the_results": {"notes": ["Without the coupling, neither edge is a threefold level that lies clear of the other bands, so no split-off energy is given.", "The remaining notes are on the crystal's structure and ground state.", "Another structure of this formula, one built by analogy with a form of AuPO₄, in space group C2/c, lies 22 meV per atom below the crystal.", "In r²SCAN, a gap as narrow as this crystal's is often half the real one, or less."]}, "run_times": {"this_property": ["r²SCAN+SOC single point with band energies (24 atoms, 48 k-points, with a search for the band edges over many further k-points): 20 s on 16 vCPUs (AMD EPYC)."]}}